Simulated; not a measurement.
{"formula": "C24H26Cd2N4O10", "space_group": "P-1", "property": "refractive index and optical absorption", "method": {"name": "r²SCAN+rVV10 by independent particles, moved to HSE06's gap, without excitons, local fields, phonons or spin–orbit coupling", "program": "dft", "known_error": "In our tests on 54 crystals with direct gaps over 1.2 eV, it missed the refractive index measured below the gap by 3% on average, while Abbe numbers were about a quarter too high, and absorption near the edge was often only half the measured."}, "notes": ["Local fields would lower the index and the absorption most for light polarised perpendicular to its layers. In our tests on four layered semiconductors, that index less the one within the layers was 0.2 to 0.6 too high, so a large birefringence may be half the real one, and a small one many times too small or of the wrong sign.", "Coordinates of k are in the reciprocal axes of the conventional cell.", "The remaining notes are on the crystal's structure and ground state.", "The gap in r²SCAN+rVV10 is typically 20 to 30% too narrow, by our tests."], "values": {"refractive_index_at_long_wavelengths": 1.75, "electronic_permittivity": 3.05, "refractive_index_at_589_nm": 1.79, "refractive_index_at_589_nm_by_polarisation": {"at 42° from c": 1.56, "at 38° from a": 1.84, "at 21° from b": 1.95}, "birefringence_at_long_wavelengths": 0.338, "birefringence_at_589_nm": 0.391, "abbe_number": 23, "onset_of_direct_absorption_at_1_per_μm_eV": 4.6, "onset_above_band_gap_eV": 0.03, "onset_of_direct_absorption_at_10_per_μm_eV": 4.68, "direct_absorption_at_589_nm_per_μm": 0, "efficiency_of_an_ideal_solar_cell_0.5_μm_thick_by_direct_absorption_percent": 0.0}, "structure": {"cell": {"a": 7.979, "b": 9.262, "c": 9.479, "alpha": 62.88, "beta": 92.73, "gamma": 85.02}, "sites": [["N", "2i", 0.0522, 0.285, 0.2156], ["N", "2i", 0.1795, 0.6862, 0.6749], ["H", "2i", 0.0466, 0.6043, 0.1006], ["H", "2i", 0.0161, 0.2471, 0.6651], ["H", "2i", 0.0755, 0.5474, 0.3061], ["H", "2i", 0.1276, 0.3699, 0.7981], ["H", "2i", 0.1611, 0.9771, 0.221], ["H", "2i", 0.1612, 0.3162, 0.1595], ["H", "2i", 0.1883, 0.881, 0.0152], ["H", "2i", 0.3734, 0.9571, 0.5438], ["H", "2i", 0.3451, 0.1137, 0.8924], ["H", "2i", 0.3761, 0.0361, 0.1007], ["H", "2i", 0.3944, 0.3936, 0.9809], ["H", "2i", 0.3923, 0.4544, 0.1104], ["H", "2i", 0.3563, 0.8291, 0.9248], ["Cd", "2i", 0.3761, 0.5852, 0.5731], ["C", "2i", 0.0128, 0.4478, 0.7883], ["C", "2i", 0.0126, 0.8612, 0.7303], ["C", "2i", 0.0437, 0.9943, 0.2669], ["C", "2i", 0.0503, 0.6144, 0.7492], ["C", "2i", 0.0552, 0.1312, 0.6681], ["C", "2i", 0.1603, 0.8426, 0.6617], ["C", "2i", 0.2051, 0.1144, 0.6016], ["C", "2i", 0.2587, 0.9698, 0.596], ["C", "2i", 0.3085, 0.2538, 0.5394], ["C", "2i", 0.3257, 0.8572, 0.0213], ["C", "2i", 0.387, 0.7126, 0.1804], ["C", "2i", 0.4046, 0.0095, 1.0024], ["O", "2i", 0.2667, 0.3716, 0.5691], ["O", "2i", 0.327, 0.404, 0.0599], ["O", "2i", 0.3368, 0.716, 0.302], ["O", "2i", 0.4309, 0.2451, 0.4628], ["O", "2i", 0.4888, 0.5967, 0.1829]], "relaxed_in": "r²SCAN+rVV10", "starting_structure": "a measured one from the Crystallography Open Database"}, "ground_state": {"method": "r²SCAN+rVV10", "program": "dft", "energy_above_hull_meV_per_atom": 116, "magnetic_order": "none"}, "notes_on_the_results": {"notes": ["Every transition is moved up by 0.77 eV, which makes the least direct gap 4.60 eV, as in HSE06. The band gap in HSE06 is 4.57 eV, and without phonons nothing is absorbed between the two.", "The transition across r²SCAN+rVV10's least direct gap, at a point near k = (−0.29, 0.44, 0.46), is weak: its Kane energy 2|p|²/m is 0.05 eV, as a mean over polarisations. The first transition at that point whose mean Kane energy is 1 eV or more lies 0.24 eV higher. But absorption is strong just above that gap, so the transition across the least direct gap doesn't describe the edge.", "Some polarisation reaches 1 per μm at 4.60 eV, and at 4.78 eV all of them do, a spread of 0.19 eV. The first polarisation lies at 46° from b and the last at 47° from c, 90° apart.", "Up to 12 eV, the mean ε₂, smoothed by 0.1 eV, has peaks of 5.4 at 4.9 eV, 4.2 at 5.6 eV, 1.9 at 7.6 eV and 2.3 at 8.8 eV.", "The onsets share the error of HSE06's gap. In our tests on crystals other than halides to which it gave 4 to 6 eV, HSE06 missed 14 measured band gaps by 0.4 eV on average, nearly always too narrow, and 28 edges of absorption by as much, either way."]}, "run_times": {"this_property": ["HSE06 single point with band energies (66 atoms, 8 k-points, bands at 7 k-points): 42 s on 16 vCPUs (AMD EPYC).", "r²SCAN+rVV10 single point with independent-particle optics (66 atoms, 36 k-points, 275 bands, k·p interpolation between the k-points): 61 s on 16 vCPUs (AMD EPYC).", "r²SCAN+rVV10 single point with independent-particle optics (66 atoms, 36 k-points, 1 k-point for the optics, 98 empty bands): 41 s on 16 vCPUs (AMD EPYC).", "Together these used 38 vCPU-minutes."]}}